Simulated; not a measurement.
{"formula": "CoGaCrO4", "space_group": "P4_122", "property": "a calculation that gave no result", "of": {"calculation": "magnetocrystalline anisotropy", "settings": {"functional": "r2SCAN", "self-consistent": false}}, "method": {"name": "magnetocrystalline anisotropy, for the crystal as relaxed in r²SCAN+U (U = 2.3 eV on Co and 1 eV on Cr)", "program": "dft"}, "notes": ["The remaining notes are on the crystal's structure and ground state.", "In our tests on oxides, the gap in r²SCAN with a U missed measured ones by 0.5 eV on average, and was about as often too wide as too narrow.", "r²SCAN+U can choose the wrong magnetic order, or give one to a crystal that really has none."], "structure": {"cell": {"a": 5.899, "c": 8.262}, "sites": [["Co", "4a", 0, 0.246, 0], ["Ga", "4c", 0.2532, 0.2532, 0.375], ["Cr", "4b", 0.5, 0.2486, 0], ["O", "8d", 0.0099, 0.2624, 0.7488], ["O", "8d", 0.2615, 0.4901, 0.9908]], "relaxed_in": "r²SCAN+U (U = 2.3 eV on Co and 1 eV on Cr)", "starting_structure": "a calculated one from the Open Quantum Materials Database"}, "ground_state": {"method": "r²SCAN+U", "program": "dft", "energy_above_hull_meV_per_atom": 19, "magnetic_order": "antiferromagnetic"}, "notes_on_the_results": {"notes": ["The anisotropy is not settled, since the spins' response to spin–orbit coupling comes out unstable. An unstable response may be the method's fault, or the calculated collinear order may be no minimum."]}, "run_times": {"this_calculation": ["r²SCAN single point with force-theorem magnetic anisotropy, stopped by an error, 3 runs (28 atoms, 32 k-points, spin-polarised): 64 s to 2.7 min each on 16 vCPUs (AMD EPYC), summing to 5.2 min."]}}